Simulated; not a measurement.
{"material": "amorphous Sn₀.₈Al₀.₂O₁.₆₃N₀.₁₈ on GaN", "family": "amorphous insulators on GaN and silicon carbide", "design": {"channel": "GaN", "host": "Sn", "guest": "Al", "share": 0.2, "nitrogen": 0.1}, "method": "Our DFT code. PAW at 500 eV. The learned potential PET-MAD quenches ten periodic stacks of the insulator and the channel, and six cells of the glass alone, and r²SCAN then relaxes them, the stacks for up to about eight steps. The stacks line up the two sides' potentials. The glass's edges are medians over its cells, from PBE0 with 1/ε∞ of exact exchange, in a snapshot of PET-MAD's zero-point and 300 K vibrations, and the channel's from HSE06 with spin–orbit coupling. By our own rule, each edge of the glass lies beyond a tail of a few levels. VASP's r²SCAN gives ε∞, the channel's lattice and its spin–orbit shift.", "check_against_measurements": {"summary": "Barriers for holes were compared with 18 photoemission values from three groups, mostly of simple oxides on GaN. A change of insulator within one group's values was 0.63 eV off, against 1.03 eV for predicting no change, but among the metal oxides alone it was hardly better than predicting no change. Barriers for electrons failed the same check (1.6 eV off, no better than no change), and oxynitrides, the interface's own dipole and the other properties are unchecked.", "properties": {"barrier for holes": {"bar": "missed, with an error in a change of 0.63 eV, where 0.5 was allowed and predicting no change gives 1.03", "least_change_taken_as_resolved": "0.65 eV"}}, "failed": {"barrier for electrons": "an error in a change of 1.63 eV, against a bar of 0.50 and 1.60 for predicting no change"}}, "known_limit": "Against 12 measured cases on GaN and SiC, ten of this method's conduction edges were within about 0.8 eV, as often high as low. MgO's was about 3 eV too low, and that of an oxide of Al and Ti 1.5 eV too high. So a change in the barrier for electrons between insulators was no better than predicting none.", "no_result": "Only 3 of the 6 cells of the glass could be calculated.", "run_times": ["r²SCAN and HSE06 on the channel's crystal in our DFT code (4 atoms): 11 s on 16 vCPUs (Intel Xeon).", "melt, quench and vibrations of the glass with PET-MAD, 6 runs (112 atoms): 1,118 to 1,741 s each on 4 vCPUs (AMD EPYC, Intel Xeon).", "r²SCAN relaxation of the glass in our DFT code, 6 runs (112 atoms): 368 to 1,619 s each on 16 vCPUs (Intel Xeon).", "levels of the glass in our DFT code, once with HSE06 and twice with dielectric-dependent PBE0, 3 runs (112 atoms): 435 to 1,106 s each on 16 vCPUs (Intel Xeon).", "melt and quench of the insulator on the channel with PET-MAD, 10 runs (303 atoms): 1,032 to 1,560 s each on 16 vCPUs (AMD EPYC).", "r²SCAN relaxation of the stack in our DFT code, 10 runs (393 atoms): 455 to 2,375 s each on 16 vCPUs (Intel Xeon)."]}